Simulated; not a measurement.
{"formula": "WRu7", "space_group": "P-6m2", "property": "core-level shift in X-ray photoemission", "of": {"line": "W 4f", "reference": "tungsten, in space group 229"}, "method": {"name": "r²SCAN without spin–orbit coupling, with a core electron lifted to the Fermi level on one atom in a supercell of 48 atoms, and the valence electrons relaxed (ΔSCF). Our own script subtracts the reference crystal's result", "program": "VASP 6.6.1", "known_error": "In our tests on 43 lines of metals it missed the measured shifts by 0.3 eV on average, and Pd's and Pt's in intermetallics were about 0.6 too high."}, "notes": ["A positive shift is a higher binding energy than the reference's. The initial-state part is from the level's depth in the ground state, and the screening part is positive where the hole is screened less well than in the reference. Satellites, vibrations and surfaces are left out.", "The level's depth is from the crystal's own cell, and the screening part from two runs of the supercell with the same settings, with the hole and without. There the hole's atom is a species of its own, and the others may have softer PAW files.", "The reference was calculated at its measured structure."], "structure": {"cell": {"a": 5.44, "c": 4.299}, "sites": [["W", "1a", 0, 0, 0], ["Ru", "1d", "1/3", "2/3", 0.5], ["Ru", "3j", 0.4966, 0.5034, 0], ["Ru", "3k", 0.8309, 0.1691, 0.5]], "relaxed_in": "r²SCAN", "starting_structure": "an ordered model of a disordered alloy, made by putting other elements into a structure from the Materials Project or the Crystallography Open Database and relaxing it with the learned potential PET-OMat"}, "values": {"binding_energy_from_the_fermi_level_eV": 31.15, "binding_energy_shift_eV": -0.25, "initial_state_part_eV": -0.13, "screening_part_eV": -0.12, "counted_from": "the Fermi level", "reference_counted_from": "the Fermi level"}, "ground_state": {"method": "r²SCAN", "program": "our DFT code", "energy_above_hull_meV_per_atom": 0, "magnetic_order": "none"}, "run_times": {"this_property": ["VASP, r²SCAN ground state with its core levels, 2 runs: 26 s (1 atom, 24×24×24 k-mesh) and 3.7 min (8 atoms, 972 k-points) on 16 vCPUs (AMD EPYC).", "VASP, r²SCAN ΔSCF core-level binding energy from a ground state and a core-hole run, 2 runs (4×4×4 k-mesh): 5.2 min (27 atoms) and 17 min (48 atoms) on 16 vCPUs.", "Together these used 7.1 vCPU-hours.", "Its runs, timed or not, include those on its reference."]}}